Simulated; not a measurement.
{"formula": "RbNaZn3O4", "space_group": "Cm", "property": "effective masses", "method": {"name": "r²SCAN without spin–orbit coupling or phonons, as the bare bands' conductivity masses, averaged over each edge's carriers at 300 K", "program": "The DFT code and BoltzTraP2 26.3.1", "known_error": "We have no test on bands as narrow as its holes', whose masses depend strongly on the functional, and whose real carriers often hop as small polarons, while in our tests the electrons' masses of 12 semiconductors were 8% off HSE06's."}, "notes": ["A carrier's mass is the harmonic mean over directions.", "The distance to the next band is the least at one k-point, among the states within 0.1 eV of the edge.", "The remaining notes are on the crystal's structure and ground state.", "The gap of an oxide of Zn, Cd, In or tetravalent Sn in r²SCAN is often half the real one."], "values": {"electron_mass_mₑ": 0.3, "electron_masses_by_direction_mₑ": {"along b": 0.28, "at 18° from c": 0.29, "at 18° from the normal to the bc plane": 0.35}, "electron_density_of_states_mass_mₑ": 0.3, "effective_density_of_conduction_states_at_300_K_per_cm3": 4e+18, "conduction_bottom_at": "Γ", "distance_to_the_next_conduction_band_eV": 3.91, "hole_mass_mₑ": 3.1, "hole_masses_by_direction_mₑ": {"along b": 1.2, "at 14° from a": 12, "at 14° from the normal to the ab plane": 28}, "hole_density_of_states_mass_mₑ": 4.8, "effective_density_of_valence_states_at_300_K_per_cm3": 2.7e+20, "valence_top_at": "Γ", "distance_to_the_next_valence_band_eV": 0.03}, "structure": {"cell": {"a": 11.837, "b": 3.419, "c": 8.346, "beta": 133.16}, "sites": [["Rb", "2a", 0, 0, 0], ["Na", "2a", 0.3817, 0, 0.5538], ["Zn", "2a", 0.1949, 0, 0.8325], ["Zn", "2a", 0.6376, 0, 0.4485], ["Zn", "2a", 0.8178, 0, 0.1997], ["O", "2a", 0.2142, 0, 0.6226], ["O", "2a", 0.4068, 0, 0.1977], ["O", "2a", 0.6331, 0, 0.8657], ["O", "2a", 0.7418, 0, 0.3393]], "relaxed_in": "r²SCAN", "starting_structure": "a calculated one, made by putting other elements into a structure from the Materials Project or the Crystallography Open Database and relaxing it with the learned potential PET-OMat"}, "ground_state": {"method": "r²SCAN", "program": "dft", "energy_above_hull_meV_per_atom": 8, "magnetic_order": "none"}, "run_times": {"this_property": ["r²SCAN single point with band energies (9 atoms, 81 k-points, bands at 119 k-points): 24 s on 4 vCPUs (Intel Xeon).", "r²SCAN single point with band energies, 4 runs (9 atoms, 81 k-points): from 6 s to 13 s (both of those: bands at 320 k-points) on 16 vCPUs, summing to 35 s.", "BoltzTraP2, band interpolation and Boltzmann transport (9 atoms, 4 bands, 632 irreducible k-points): 12 s on 4 vCPUs (AMD EPYC).", "Together these used 12 vCPU-minutes."]}}